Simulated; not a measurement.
{"formula": "CsScMo2O8", "space_group": "P-3m1", "property": "point defect", "of": {"defect": "Zr on Sc's site"}, "method": {"name": "HSE06 supercell at one k-point, with the atoms held where r²SCAN left them after a search in PBEsol, and corrected for its size", "program": "VASP 6.6.1, with our DFT code for the band gap and the permittivities, and pydefect 0.10.1 for the correction"}, "notes": ["Charges from +1 to −1 were calculated, in a supercell of 48 atoms whose images lie 10.0 Å apart. There, at one mean-value k-point, away from Γ, VASP relaxed eleven defect structures with PBEsol, and then, with r²SCAN, the best at each charge that the defect held. A relaxation stops, often at its first step in the second functional, once it is predicted to gain under 4 meV more in the first or 8 meV in the second, and that gain is counted. One that runs out of steps may have up to 50 meV left. The size correction (after Kumagai and Oba) uses a static permittivity of 5.5 to 8.4 by axis.", "Only the nearest neighbours are listed, so longer bonds may be left out.", "In such a compound of Mo, HSE06's gap may be too wide as well as too narrow, and the levels' depths err with it.", "The remaining notes are on the crystal's structure and ground state.", "In a wide-gap oxide of Ti, V, Nb, Ta, Mo or W, the gap in r²SCAN is typically 0 to 15% below the measured edge of absorption, by our tests."], "caution": "Some of these results are doubtful; see the notes after them.", "structure": {"cell": {"a": 5.837, "c": 8.083}, "sites": [["Cs", "1a", 0, 0, 0], ["Sc", "1b", 0, 0, 0.5], ["Mo", "2d", "1/3", "2/3", 0.2777], ["O", "2d", "1/3", "2/3", 0.0646], ["O", "6i", 0.1662, 0.8338, 0.3464]], "relaxed_in": "r²SCAN", "starting_structure": "a calculated one from the Materials Cloud three-dimensional crystals database, as copied in the data set Massive Atomic Diversity"}, "values": {"host_band_gap_eV": 5.21, "stable_charges": [1, 0], "further_charges_may_be_stable": true, "transition_levels": [{"charges": "+1/0", "above_valence_band_eV": null, "below_conduction_band_eV": null}]}, "ground_state": {"method": "r²SCAN", "program": "our DFT code", "energy_above_hull_meV_per_atom": 0, "magnetic_order": "none"}, "notes_on_the_results": {"notes": ["VASP then ran HSE06 on two of the defect's structures and on the perfect cell, with the atoms held. Those are the states that were stable in r²SCAN or might become so, with any other spin that lay lowest in PBEsol but that neither of the two could hold, and the hybrid hasn't tested any other charge. The valence-band top is the perfect cell's highest level, moved by r²SCAN's step from its k-point to the true top, and the gap of 5.2 eV is HSE06's by our DFT code.", "As the Fermi level rises through the gap, the defect's charge goes from +1 to 0. (+1/0) isn't settled: at a charge of 0, the study in r²SCAN, with self-interaction taken out, traps its electron, and the hybrid binds it less than that study does, and by under 0.6 eV if at all, on a structure from that study. It isn't known whether the defect can turn negative.", "Counting from the valence-band top, the study from r²SCAN's energies, in the same gap, has (+1/0) at 3.94 eV. That study's energy at a charge of 0 isn't plain r²SCAN's, whose self-interaction tends to spread a carrier. The trapped electron's energy is taken from its orbital, as calculated in the same structure without that carrier.", "At a charge of +1, it has 6 O at 2.08 Å, where Sc had 6 O at 2.09 Å.", "With self-interaction taken out, the study in r²SCAN traps an electron 1.27 eV from the conduction-band bottom, at a charge of 0. Methods can differ by half an eV or more on such a carrier, even on one structure.", "Where Zr has a partly filled d or f shell, its levels are less sure, since its structures and spins come from semilocal functionals, and a hybrid too can misplace such a shell. At a charge of −1 the extra electrons spread widely from each of the search's usual starting structures that settled in PBEsol, whose conduction band lies too low. So four distorted starting structures were relaxed again at a k-point where that band lies 0.06 eV higher. None gave a settled structure with those electrons localised in the gap. A DX centre isn't ruled out.", "These further numbers aren't settled. A state at a charge of 0 isn't counted, since a carrier is bound less than in r²SCAN with its self-interaction taken out. If it is counted, then by HSE06's own states, at +1 and 0, (+1/0) lies 0.49 eV below the conduction-band bottom.", "No starting structure put a second electron into the first one's distortion, so a state with two may lie lower than any here, which would deepen its level or add one."], "on_the_method": {"known_error": "Twenty donors' levels were 0.13 eV from measured ones on average, but the eight deeper than 0.1 eV were 0.3 off and the worst 1.2."}}, "run_times": {"this_property": ["Our DFT code, r²SCAN single point (12 atoms, 48 k-points): 6 s on 4 vCPUs (AMD EPYC).", "Our DFT code, HSE06 single point (12 atoms, 36 k-points): 18 s on 16 vCPUs (AMD EPYC).", "Our DFT code, r²SCAN single point with band energies (12 atoms, 100 k-points, bands at 4 k-points): 7 s on 4 vCPUs (AMD EPYC).", "Our DFT code, r²SCAN DFPT Γ-point phonons, permittivity and Born charges with their ground state (12 atoms, 48 k-points, further k-points of its own for the field's response): 25 s on 16 vCPUs (AMD EPYC).", "pydefect, finite-size charge corrections, 18 runs: 2 to 3 s each on 4 vCPUs, summing to 47 s.", "Its runs, timed or not, include those on the perfect crystal, and the semilocal search for the defect's structures."]}}